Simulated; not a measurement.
{"formula": "LiPaTiO5", "space_group": "C2/c", "property": "effective masses", "method": {"name": "r²SCAN without spin–orbit coupling or phonons, as the bare bands' conductivity masses, averaged over each edge's carriers at 300 K", "program": "The DFT code and BoltzTraP2 26.3.1"}, "notes": ["A carrier's mass is the harmonic mean over directions.", "The distance to the next band is the least at one k-point, among the states within 0.1 eV of the edge.", "A density-of-states mass gives the effective density of states at 300 K, and can lie under the conductivity mass where a band isn't parabolic.", "In reality an actinide's 5f bands are much changed by spin–orbit coupling and by correlation, which are left out, so the figures for any edge that is made of them are only a rough guide.", "Coordinates of k are in the reciprocal axes of the conventional cell.", "The remaining notes are on the crystal's structure and ground state.", "Few compounds of Pa have been made, so a missing competing phase is likelier than usual.", "Where empty 5f levels set the gap, that in r²SCAN can be far narrower than a hybrid functional's, and we haven't tested it against measurement.", "With spin–orbit coupling a gap in r²SCAN is usually too narrow, so it needn't be nearer the real one than the gap without."], "caution": "Some of these results are doubtful; see the notes after them.", "structure": {"cell": {"a": 6.267, "b": 10.215, "c": 7.841, "beta": 112.36}, "sites": [["Li", "4e", 0, 0.0259, 0.25], ["Pa", "4c", 0.25, 0.25, 0], ["Ti", "4e", 0, 0.4663, 0.25], ["O", "4e", 0, 0.8341, 0.25], ["O", "8f", -0.0001, 0.3587, 0.0664], ["O", "8f", 0.2418, 0.0714, 0.1611]], "relaxed_in": "r²SCAN", "starting_structure": "a calculated one from the Alexandria database"}, "values": {"electron_mass_mₑ": 20, "electron_masses_by_direction_mₑ": {"at 18° from the normal to the ab plane": 11, "along b": 26, "at 18° from a": 48}, "electron_density_of_states_mass_mₑ": 12, "effective_density_of_conduction_states_at_300_K_per_cm3": 1e+21, "conduction_bottom_at": "zone-boundary point k = (0, 1, 0)", "distance_to_the_next_conduction_band_eV": 0.0, "hole_mass_mₑ": 4.6, "hole_masses_by_direction_mₑ": {"along [101]": 3.0, "along b": 6.1, "at 13° from [10−1]": 6.6}, "hole_density_of_states_mass_mₑ": 8.4, "effective_density_of_valence_states_at_300_K_per_cm3": 6.1e+20, "valence_top_at": "near k = (0.38, 1, −0.2)", "distance_to_the_next_valence_band_eV": 0.16}, "ground_state": {"method": "r²SCAN", "program": "dft", "energy_above_hull_meV_per_atom": 106, "magnetic_order": "none"}, "notes_on_the_results": {"on_the_method": {"known_error": "We have no test on bands as narrow as its electrons' and holes', whose masses depend strongly on the functional, and whose real carriers often hop as small polarons."}}, "run_times": {"this_property": ["r²SCAN single point with band energies, 5 runs (16 atoms, 45 k-points): from 8 s (bands at 70 k-points) to 24 s (bands at 320 k-points) on 16 vCPUs (Intel Xeon), summing to 1.7 min.", "r²SCAN single point with band energies (16 atoms, 45 k-points, bands at 1 k-point): 10 s on 4 vCPUs (Intel Xeon).", "BoltzTraP2, band interpolation and Boltzmann transport (16 atoms, 11 bands, 530 irreducible k-points): 8 s on 4 vCPUs (Intel Xeon).", "Together these used 28 vCPU-minutes."]}}